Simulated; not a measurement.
{"formula": "C6H14O2S2", "space_group": "P-1", "property": "refractive index and optical absorption", "method": {"name": "r²SCAN+rVV10 by independent particles, moved to HSE06's gap, without excitons, local fields, phonons or spin–orbit coupling", "program": "dft", "known_error": "In our tests on three crystals of molecules or rare-gas atoms the refractive index was 6 to 9% too high, partly because their relaxed cells are denser than the measured ones."}, "notes": ["Local fields, which are strong in a molecule or a molecular ion, would lower the index most along its bonds, and can halve the birefringence, though they hardly changed a carbonate's.", "The onsets rest on HSE06's gap, which is too narrow in such crystals, and leave out excitons, which lower a real edge and so take back much of that error, or reverse it. In our two tests, that gap lay 0.3 and 0.4 eV above the measured edge of absorption.", "Coordinates of k are in the reciprocal axes of the conventional cell.", "The remaining notes are on the crystal's structure and ground state.", "In a crystal of molecules, the gap in r²SCAN+rVV10 was typically 35 to 45% narrower than by G₀W₀ in our tests."], "structure": {"cell": {"a": 5.259, "b": 5.505, "c": 8.116, "alpha": 86.43, "beta": 84.21, "gamma": 65.49}, "sites": [["C", "2i", 0.1164, 0.3716, 0.4687], ["C", "2i", 0.3076, 0.7987, 0.1225], ["C", "2i", 0.3235, 0.9561, 0.2647], ["H", "2i", 0.1504, 0.2041, 0.5565], ["H", "2i", 0.113, 0.77, 0.1353], ["H", "2i", 0.314, 0.3917, 0.436], ["H", "2i", 0.3197, 0.8961, 0.0025], ["H", "2i", 0.319, 0.8546, 0.3845], ["H", "2i", 0.4811, 0.6014, 0.1235], ["H", "2i", 0.5082, 1.0019, 0.2505], ["O", "2i", 0.2303, 0.7775, 0.6752], ["S", "2i", 0.0265, 0.2775, 0.2794]], "relaxed_in": "r²SCAN+rVV10", "starting_structure": "a measured one from the Crystallography Open Database"}, "values": {"refractive_index_at_long_wavelengths": 1.66, "electronic_permittivity": 2.77, "refractive_index_at_589_nm": 1.68, "refractive_index_at_589_nm_by_polarisation": {"at 41° from c": 1.61, "at 35° from a": 1.71, "at 38° from b": 1.73}, "birefringence_at_long_wavelengths": 0.109, "birefringence_at_589_nm": 0.117, "abbe_number": 50, "onset_of_direct_absorption_at_1_per_μm_eV": 5.84, "onset_above_band_gap_eV": 0.21, "onset_of_direct_absorption_at_10_per_μm_eV": 6.37, "direct_absorption_at_589_nm_per_μm": 0, "efficiency_of_an_ideal_solar_cell_0.5_μm_thick_by_direct_absorption_percent": 0.0}, "ground_state": {"method": "r²SCAN+rVV10", "program": "dft", "energy_above_hull_meV_per_atom": 140, "magnetic_order": "none"}, "notes_on_the_results": {"notes": ["Every transition is moved up by 1.10 eV, which makes the least direct gap 5.73 eV, as in HSE06. The band gap in HSE06 is 5.63 eV, and without phonons nothing is absorbed between the two.", "The transition across r²SCAN+rVV10's least direct gap, at the zone-boundary point k = (0, 0.5, 0.5), is forbidden or nearly so: its Kane energy 2|p|²/m is under 0.01 eV. The first transition at that point whose mean Kane energy is 1 eV or more lies 1.34 eV higher.", "Some polarisation reaches 1 per μm at 5.81 eV, and at 6.10 eV all of them do, a spread of 0.29 eV. The first polarisation lies at 47° from c and the last at 19° from a, 88° apart.", "Up to 13 eV, the mean ε₂, smoothed by 0.1 eV, has peaks of 1.8 at 8.0 eV and 3.0 at 10.2 eV.", "The remaining notes are on the crystal's structure and ground state.", "Its volume ends 11% smaller and its cell's c ends 7% shorter than in the measured structure from which it began. The calculation leaves out thermal and zero-point expansion."]}, "run_times": {"this_property": ["HSE06 single point with band energies (24 atoms, 32 k-points, bands at 5 k-points): 10 s on 16 vCPUs (AMD EPYC).", "r²SCAN+rVV10 single point with independent-particle optics (24 atoms, 80 k-points, 86 bands, k·p interpolation between the k-points): 22 s on 16 vCPUs (AMD EPYC).", "r²SCAN+rVV10 single point with independent-particle optics (24 atoms, 80 k-points, 1 k-point for the optics, 38 empty bands): 11 s on 16 vCPUs (AMD EPYC).", "Together these used 11 vCPU-minutes."]}}